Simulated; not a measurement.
{"material": "amorphous Al₅₅Zr₂₉Si₁₆ oxynitride with 22% N", "family": "amorphous high-κ oxides", "design": {"base": "Al", "second": "Si", "second_percent": 16, "third": "Zr", "third_percent": 29, "fourth": null, "fourth_percent": 0, "nitrogen": 22}, "nominal_atomic_percent": {"Al": 21.53, "N": 13.39, "O": 47.46, "Si": 6.26, "Zr": 11.35}, "method": "One cell of this glass, which learned potentials quenched from the melt and DFT then relaxed. One cell's values scatter about the glass's. Springs kept the hot anions from pairing. So fast a quench leaves more disorder than a real glass has, and the composition may really crystallise or unmix. VASP then calculated the cells in r²SCAN+rVV10 at one k-point, without spin. A cell counts as relaxed if no force is over 0.15 eV/Å. A learned potential proposes how the ions follow a strain or a field, and directions in which it slides are pinned. That can leave one cell's modulus a fifth too high. The moduli are Voigt's averages, an upper bound. Neighbours are counted within 1.32 times the cation's usual distance to its three nearest anions, and their means are over the cations. The mean bond length averages each kind of bond's median. The formation energy is from the elements' crystals and molecules, whose runs had their own cutoff and k-meshes, with no correction. The electrons' responses are plain r²SCAN's. The spectrum is of independent electrons on a finer mesh, with the empty bands raised by HSE06's shift. Tauc's line is fitted where α is 30,000 to 200,000 per cm, and no gap is given where it ends well below the cells' lowest transitions. The index is at 633 nm, from ε∞ in a finite field, with that spectrum's dispersion.", "check_against_measurements": {"summary": "Against measurements on dense films and bulk glasses of oxides and oxynitrides, this method's mean error, and its root-mean-square error in a change, were: density 1% low and 5% (45 cases); Young's modulus 18% low and 21% (29 cases); index 1% high and 3% (34 cases); dielectric constant κ 3% low and 37% (76 cases); Tauc gap 13% low and 23% (31 cases, and 1 with no value). Over amorphous materials of all sorts, they were 1% high and 2% for 50 bond lengths, and 1% high and 13% for 53 coordination numbers. No formation energy or thermal conductivity was compared.", "properties": {"density": {"bar": "met", "least_change_taken_as_resolved": "12%"}, "Young's modulus": {"bar": "missed, with an error in a change of 21% (23% among films), against a bar of 11% and 64% for predicting no change", "least_change_taken_as_resolved": "26%"}, "refractive index": {"bar": "missed, with an error in a change of 4.1% among films, against a bar of 3.5% and 19% for predicting no change", "least_change_taken_as_resolved": "7%"}, "dielectric constant κ": {"bar": "missed, with an error in a change of 37% (45% among films), against a bar of 15% and 90% for predicting no change", "least_change_taken_as_resolved": "57%"}, "Tauc gap": {"bar": "missed, with an error in a change of 23%, against a bar of 9% and 39% for predicting no change", "least_change_taken_as_resolved": "26%"}, "mean bond length": {"bar": "missed, with an error in a change of 2.7% among films, against a bar of 2% and 22% for predicting no change", "least_change_taken_as_resolved": "4%"}, "mean coordination number": {"bar": "missed, with an error in a change of 13% (15% among films), against a bar of 10% and 69% for predicting no change", "least_change_taken_as_resolved": "17%"}}}, "atoms_in_the_cell": {"Al": 21, "N": 13, "O": 46, "Si": 6, "Zr": 11}, "density_g_per_cm3": 3.741, "youngs_modulus_gpa": 151.638, "mean_coordination": 4.947, "mean_bond_length_angstrom": 1.933, "formation_energy_ev_per_atom": -2.835, "static_dielectric_constant": 11.879, "refractive_index": 1.917, "tauc_gap_ev": 4.152, "bulk_modulus_gpa": 135.428, "shear_modulus_gpa": 57.728, "electronic_dielectric_constant": 3.565, "hse06_gap_between_levels_at_gamma_ev": 4.328, "failures": [], "structure_from_the_learned_potential": {"cubic_cell_side_angstrom": 10.57, "positions_angstrom": {"Al": [[1.122, 8.907, 0.001], [9.266, 9.745, 8.127], [1.555, 9.497, 6.993], [8.748, 3.142, 3.834], [5.014, 3.555, 2.5], [4.271, 7.487, 7.189], [6.173, 3.768, 10.137], [0.847, 3.645, 9.797], [3.761, 2.565, 10.211], [0.628, 8.504, 3.047], [1.21, 7.338, 8.262], [9.155, 3.976, 0.675], [2.267, 4.834, 1.386], [3.648, 7.691, 1.786], [10.335, 6.431, 0.608], [0.096, 1.255, 1.155], [1.807, 1.91, 7.378], [6.301, 9.673, 8.546], [5.742, 6.182, 4.399], [3.26, 5.359, 4.023], [5.992, 9.245, 1.245]], "N": [[7.62, 9.412, 7.364], [9.26, 0.23, 1.928], [5.398, 7.662, 5.664], [4.823, 2.257, 6.183], [5.681, 10.431, 5.18], [3.217, 0.469, 4.276], [2.553, 3.951, 10.328], [3.161, 1.403, 8.48], [0.617, 5.357, 1.964], [10.224, 2.482, 10.505], [4.921, 3.356, 8.779], [10.428, 8.299, 1.38], [9.641, 4.741, 4.545]], "O": [[5.129, 3.091, 0.808], [7.665, 8.672, 1.302], [1.876, 2.86, 5.825], [1.942, 9.32, 8.766], [2.996, 8.912, 0.501], [9.191, 4.528, 7.012], [2.987, 6.919, 8.424], [5.828, 9.939, 10.243], [1.232, 0.008, 0.6], [0.671, 3.126, 8.036], [10.251, 4.944, 9.989], [9.903, 1.747, 4.108], [9.337, 9.638, 9.922], [0.327, 10.038, 3.951], [5.95, 5.014, 2.86], [0.996, 6.011, 7.183], [5.845, 5.462, 10.462], [8.521, 3.413, 2.185], [0.021, 7.205, 3.972], [6.995, 5.116, 5.461], [5.795, 0.766, 8.133], [9.09, 1.003, 7.693], [5.325, 7.627, 1.13], [6.972, 7.258, 3.582], [3.33, 4.219, 2.676], [8.348, 10.187, 4.647], [4.018, 6.899, 3.474], [2.861, 8.58, 6.213], [7.586, 2.375, 4.885], [5.069, 5.871, 7.752], [1.591, 5.24, 4.506], [0.707, 7.296, 9.894], [7.849, 3.496, 10.026], [8.599, 7.015, 5.983], [3.136, 6.276, 0.819], [8.637, 5.887, 0.978], [4.761, 9.656, 2.471], [2.397, 8.699, 2.89], [0.043, 8.688, 7.437], [4.489, 4.994, 5.175], [5.09, 2.145, 3.458], [4.783, 8.829, 8.253], [1.448, 1.629, 2.444], [7.229, 2.92, 7.43], [1.197, 0.529, 6.497], [3.763, 0.978, 0.447]], "Si": [[9.126, 9.36, 0.982], [4.733, 1.243, 4.741], [4.666, 1.893, 7.832], [0.231, 5.668, 3.576], [9.427, 0.22, 3.611], [8.566, 5.444, 5.752]], "Zr": [[4.175, 8.996, 4.552], [7.219, 1.067, 6.277], [5.642, 4.197, 6.728], [3.974, 5.561, 9.574], [1.418, 1.356, 4.488], [8.994, 2.873, 8.451], [7.322, 8.492, 5.47], [2.885, 0.094, 2.015], [6.873, 6.429, 1.676], [0.6, 4.473, 6.247], [3.699, 10.073, 9.51]]}}, "structure_relaxed_by_dft": {"cubic_cell_side_angstrom": 10.565, "positions_angstrom": {"Al": [[1.11, 8.915, 10.563], [9.261, 9.726, 8.125], [1.543, 9.491, 6.982], [8.739, 3.154, 3.829], [5.014, 3.55, 2.494], [4.27, 7.469, 7.186], [6.168, 3.766, 10.12], [0.845, 3.637, 9.792], [3.767, 2.552, 10.201], [0.629, 8.507, 3.064], [1.205, 7.334, 8.262], [9.141, 3.982, 0.653], [2.273, 4.834, 1.383], [3.653, 7.698, 1.78], [10.339, 6.436, 0.615], [0.091, 1.263, 1.157], [1.806, 1.907, 7.38], [6.296, 9.658, 8.545], [5.746, 6.176, 4.392], [3.259, 5.353, 4.022], [5.993, 9.246, 1.248]], "N": [[7.617, 9.388, 7.368], [9.253, 0.235, 1.933], [5.389, 7.642, 5.661], [4.814, 2.248, 6.176], [5.673, 10.419, 5.178], [3.205, 0.46, 4.268], [2.553, 3.938, 10.328], [3.162, 1.395, 8.486], [0.64, 5.381, 1.977], [10.201, 2.473, 10.481], [4.922, 3.34, 8.775], [10.425, 8.3, 1.399], [9.636, 4.75, 4.539]], "O": [[5.134, 3.087, 0.803], [7.664, 8.672, 1.302], [1.896, 2.861, 5.832], [1.936, 9.314, 8.757], [2.984, 8.91, 0.501], [9.176, 4.521, 7.005], [2.979, 6.896, 8.414], [5.821, 9.933, 10.237], [1.228, 0.021, 0.592], [0.67, 3.126, 8.032], [10.269, 4.948, 10.004], [9.896, 1.765, 4.105], [9.357, 9.623, 9.919], [0.323, 10.044, 3.955], [5.952, 5.007, 2.861], [0.975, 6.016, 7.174], [5.849, 5.461, 10.454], [8.535, 3.436, 2.178], [0.028, 7.211, 3.997], [6.997, 5.116, 5.448], [5.79, 0.748, 8.11], [9.095, 0.98, 7.69], [5.327, 7.628, 1.118], [6.969, 7.255, 3.576], [3.332, 4.214, 2.673], [8.344, 10.211, 4.672], [4.012, 6.894, 3.466], [2.856, 8.578, 6.212], [7.567, 2.398, 4.875], [5.072, 5.854, 7.748], [1.595, 5.238, 4.52], [0.705, 7.304, 9.896], [7.845, 3.516, 10.001], [8.591, 7.02, 5.994], [3.137, 6.278, 0.813], [8.641, 5.895, 0.968], [4.748, 9.627, 2.467], [2.394, 8.694, 2.89], [0.038, 8.675, 7.433], [4.495, 4.983, 5.166], [5.071, 2.133, 3.446], [4.778, 8.809, 8.255], [1.44, 1.642, 2.437], [7.228, 2.902, 7.423], [1.194, 0.533, 6.495], [3.778, 0.975, 0.457]], "Si": [[9.129, 9.356, 0.988], [4.719, 1.233, 4.737], [4.663, 1.884, 7.825], [0.243, 5.678, 3.583], [9.418, 0.235, 3.616], [8.564, 5.451, 5.748]], "Zr": [[4.156, 8.979, 4.543], [7.215, 1.058, 6.255], [5.652, 4.191, 6.709], [3.973, 5.557, 9.578], [1.417, 1.372, 4.491], [8.989, 2.853, 8.443], [7.3, 8.495, 5.479], [2.875, 0.107, 2.011], [6.871, 6.425, 1.667], [0.597, 4.468, 6.248], [3.7, 10.06, 9.503]]}}, "run_times": ["melt and quench on the learned potential PET-MAD-S 1.6 (with VASP's single points, to correct its pressure), 6 runs (97 atoms): 2,854 to 3,010 s each on 4 vCPUs (Intel Xeon).", "r²SCAN+rVV10 relaxation in VASP, 6 runs (97 atoms): 163 to 582 s each on 16 vCPUs (AMD EPYC, Intel Xeon).", "r²SCAN response to a field in VASP, 4 runs (97 atoms): 814 to 1,372 s each on 16 vCPUs (AMD EPYC, Intel Xeon).", "r²SCAN+rVV10 force constants in VASP, 4 runs (97 atoms): 406 to 808 s each on 16 vCPUs (AMD EPYC).", "r²SCAN+rVV10 elastic constants in VASP, 6 runs (97 atoms): 509 to 1,161 s each on 16 vCPUs (AMD EPYC, Intel Xeon).", "HSE06 levels in VASP, 4 runs (97 atoms): 140 to 175 s each on 16 vCPUs (AMD EPYC, Intel Xeon).", "r²SCAN optical spectrum in VASP, 4 runs (97 atoms): 318 to 655 s each on 16 vCPUs (AMD EPYC, Intel Xeon)."]}